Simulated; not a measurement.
{"formula": "MgZnSeS", "space_group": "R3m", "property": "Seebeck coefficient against doping and temperature", "of": {"carriers": "holes"}, "method": {"name": "Boltzmann equation at a constant relaxation time, on r²SCAN's bands with spin–orbit coupling", "program": "The DFT code and BoltzTraP2 26.3.1"}, "notes": ["BoltzTraP2 interpolated the bands from 141 k-points that symmetry leaves distinct, and misses further points near the edges by about 1 meV.", "Each mass is that of one parabolic band with as many holes and the same conductivity or Seebeck coefficient.", "While one sign of carrier conducts, the coefficient depends on how the relaxation time changes with energy, and not on its length. The second set of values has scattering in proportion to the density of states, which in doped crystals missed measurements by more, nearly always falling short, and sometimes had the wrong sign.", "Doping only moves the Fermi level in the static crystal's bands, which is crude at 10²¹ per cm³. Phonon drag and polarons are left out, and whether the crystal can be so doped or so heated isn't calculated.", "The remaining notes are on the crystal's structure and ground state.", "The gap in r²SCAN is typically 20 to 30% too narrow, by our tests."], "caution": "Some of these results are doubtful; see the notes after them.", "values": {"net_doping_per_cm3": [1e+18, 1e+19, 1e+20, 1e+21], "seebeck_coefficient_microvolt_per_K": {"300 K": [478, 285, 126, 49], "600 K": [595, 399, 216, 91], "900 K": [668, 470, 280, 128]}, "seebeck_coefficient_with_scattering_by_density_of_states_microvolt_per_K": {"300 K": [395, 204, 60, 23], "600 K": [509, 313, 136, 45], "900 K": [580, 383, 196, 69]}, "seebeck_coefficient_by_axis_microvolt_per_K": {"a": {"300 K": [478, 286, 126, 49], "600 K": [595, 399, 215, 89], "900 K": [666, 469, 278, 124]}, "c": {"300 K": [465, 272, 115, 57], "600 K": [605, 409, 235, 136], "900 K": [729, 533, 349, 224]}}, "conductivity_over_relaxation_time_1e18_per_ohm_m_s": {"300 K": [0.046, 0.44, 3.6, 23], "600 K": [0.033, 0.33, 3.0, 23], "900 K": [0.028, 0.28, 2.7, 22]}, "conductivity_over_relaxation_time_by_axis_1e18_per_ohm_m_s": {"a": {"300 K": [0.067, 0.65, 5.3, 33], "600 K": [0.049, 0.48, 4.4, 33], "900 K": [0.041, 0.4, 3.9, 32]}, "c": {"300 K": [0.0034, 0.032, 0.23, 1.9], "600 K": [0.0023, 0.023, 0.21, 2.0], "900 K": [0.0023, 0.023, 0.22, 2.6]}}, "fermi_level_below_the_valence_band_top_eV": {"300 K": [-0.08, -0.02, 0.07, 0.25], "600 K": [-0.23, -0.11, 0.03, 0.24], "900 K": [-0.4, -0.22, -0.04, 0.22]}, "conductivity_mass_in_electron_masses": {"300 K": [0.61, 0.64, 0.78, 1.2], "600 K": [0.85, 0.86, 0.94, 1.2], "900 K": [1.0, 1.0, 1.1, 1.3]}, "seebeck_mass_in_electron_masses": {"300 K": [0.88, 0.9, 1.0, 1.7], "600 K": [1.1, 1.1, 1.2, 1.6], "900 K": [1.3, 1.3, 1.3, 1.6]}, "highest_power_factor_over_relaxation_time_1e10_W_per_m_K2_s": {"300 K": 5.7, "600 K": 19, "900 K": 36}, "doping_at_that_power_factor_per_cm3": {"300 K": 8e+19, "600 K": 1e+21, "900 K": 1e+21}, "seebeck_coefficient_at_that_power_factor_microvolt_per_K": {"300 K": 139, "600 K": 91, "900 K": 128}, "with_a_coefficient_of_at_least_100_microvolt_per_K": {"highest_power_factor_over_relaxation_time_1e10_W_per_m_K2_s": {"600 K": 19}, "doping_at_that_power_factor_per_cm3": {"600 K": 8e+20}, "seebeck_coefficient_at_that_power_factor_microvolt_per_K": {"600 K": 100}}, "gap_of_these_bands_eV": 2.42}, "structure": {"cell": {"a": 4.011, "c": 19.619}, "sites": [["Mg", "3a", 0, 0, 0], ["Zn", "3a", 0, 0, 0.4923], ["Se", "3a", 0, 0, 0.8683], ["S", "3a", 0, 0, 0.3731]], "relaxed_in": "r²SCAN", "starting_structure": "a calculated one from the Alexandria database"}, "ground_state": {"method": "r²SCAN", "program": "dft", "energy_above_hull_meV_per_atom": 26, "magnetic_order": "none"}, "notes_on_the_results": {"notes": ["The bands have a gap of 2.42 eV, against a gap of 2.53 eV without spin–orbit coupling.", "Within 0.3 eV of their top, the valence bands have maxima at Γ (one valley) and at Γ (one valley, 0.16 eV lower).", "The values without an axis are for grains of all orientations side by side. It can conduct under 5% as well along c as it does at best, so the coefficient there is of little use.", "The highest power factor is sought among the dopings of 10¹⁷ to 10²¹ per cm³ that give the coefficient the carriers' own sign, and leave the Fermi level within 0.5 eV of the gap. At 600 and 900 K it is still rising at one of those limits. At 600 K its coefficient is under 100 μV/K in size, so the carriers' own conduction of heat would leave a poor thermoelectric."], "on_the_method": {"known_error": "In our only tests with gaps over 1 eV in r²SCAN, on three oxides and TiCoSb, whose gaps reach 2.2 eV, it fell short of all 14 measured coefficients, typically by a third."}}, "run_times": {"this_property": ["r²SCAN+SOC single point with band energies, 4 runs (4 atoms, 108 k-points): from 13 s (bands at 3 k-points) to 25 s (bands at 59 k-points) on 4 vCPUs (AMD EPYC), summing to 75 s.", "BoltzTraP2, band interpolation and Boltzmann transport (4 atoms, 10 bands, 141 irreducible k-points): 13 s on 4 vCPUs (AMD EPYC).", "BoltzTraP2, band interpolation and search for valleys (4 atoms, 10 bands, 141 irreducible k-points): 11 s on 4 vCPUs (AMD EPYC).", "Together these used 6.6 vCPU-minutes."]}}